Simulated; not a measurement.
{"formula": "Zn2MnTe3", "space_group": "P3m1", "property": "orbital make-up of the electronic states", "method": {"name": "r²SCAN+rVV10, with Löwdin's projections of the states", "program": "our DFT code", "known_error": "In our tests on 61 crystals, our DFT code and VASP agreed within 0.05 eV on a centre and 1 point on a share nine times in ten, but another choice of orbitals often changes a share by 10 to 60% of itself, and typically moves a centre by 0.1 eV, or by 0.3 for an early metal's d and 0.7 for a metal's p."}, "notes": ["Our DFT code projects the states on free atoms' orbitals, made orthogonal by Löwdin's method, and our own script averages over energy, so counts and shares are approximate.", "A shell's centre is the mean energy of the middle 80% of its filled states, over all its element's atoms, and its marks are the means around their 10% and 90% points. Its count includes its share of the bonds, so a formally empty shell has one too.", "In our tests against measurement (in arXiv:1505.05245 and arXiv:2007.11150), r²SCAN put the d states of Zn and Cd 1.6 to 3.2 eV too high.", "Energies are from the valence-band top, and states are counted down to −12 eV, or −17 for Zn 3d, Te 5s and Te 5p. A shell may have gaps between its marks, so its centre is a mean and needn't be a level. Weight in a distant band can pull a mark far out, and the centre too.", "The shares of the highest filled and the lowest empty state are means over any states that are degenerate with them. Those within 0.3 eV can differ, since a flatter band nearby can outweigh that state.", "The rest of the states lies in shells that aren't named, such as most elements' outer s, or in no orbital, as between the atoms. At the lowest empty state it is so large that the named shells are a poor description. Most metals' empty p shells aren't projected on, so their neighbours' counts and shares take in part of that weight.", "These states are calculated without spin–orbit coupling, which would split Te 5p.", "The remaining notes are on the crystal's structure and ground state.", "A non-collinear magnetic order, of which none was calculated, may be lower.", "Without a U, the gap in r²SCAN+rVV10 of a compound with moments on an open d shell can be several times too narrow.", "With spin–orbit coupling a gap in r²SCAN+rVV10 is usually too narrow, so it needn't be nearer the real one than the gap without.", "r²SCAN+rVV10 can choose the wrong magnetic order, or give one to a crystal that really has none."], "caution": "The crystal's structure or ground state is in some doubt; see the notes after the results.", "values": {"filled_shells": {"Zn 3d": {"electrons_per_atom": 10.0, "centre_eV": -6.97, "lower_mark_eV": -7.1, "upper_mark_eV": -6.8}, "Mn 3d": {"electrons_per_atom": 5.4, "centre_eV": -3.07, "lower_mark_eV": -3.9, "upper_mark_eV": -1.2}, "Te 5s": {"electrons_per_atom": 1.9, "centre_eV": -11.14, "lower_mark_eV": -11.6, "upper_mark_eV": -8.5}, "Te 5p": {"electrons_per_atom": 5.0, "centre_eV": -2.48, "lower_mark_eV": -4.9, "upper_mark_eV": -0.8}}, "shares_within_0.3_eV_of_the_valence_band_top_percent": {"Te 5p": 74, "Mn 3d": 20, "Zn 3d": 1, "the rest": 4}, "shares_within_0.3_eV_of_the_conduction_band_bottom_percent": {"Mn 3d": 70, "Te 5p": 6, "Te 5s": 1, "the rest": 23}, "shares_of_the_highest_filled_state_percent": {"Te 5p": 76, "Mn 3d": 20, "Zn 3d": 2, "the rest": 3}, "shares_of_the_lowest_empty_state_percent": {"Te 5s": 25, "Mn 3d": 7, "Te 5p": 6, "the rest": 62}}, "structure": {"cell": {"a": 4.329, "c": 10.726}, "sites": [["Zn", "1a", 0, 0, 0], ["Zn", "1b", "1/3", "2/3", 0.3252], ["Mn", "1c", "2/3", "1/3", 0.6604], ["Te", "1a", 0, 0, 0.7537], ["Te", "1b", "1/3", "2/3", 0.0796], ["Te", "1c", "2/3", "1/3", 0.407]], "relaxed_in": "r²SCAN+rVV10", "starting_structure": "a guess, made by putting other elements into another crystal's structure, and relaxing or resizing it with learned potentials"}, "ground_state": {"method": "r²SCAN+rVV10", "program": "our DFT code", "energy_above_hull_meV_per_atom": 18, "magnetic_order": "antiferromagnetic"}, "notes_on_the_results": {"notes": ["The remaining notes are on the crystal's structure and ground state.", "In its magnetic order, a distortion strains the crystal by up to 0.3%, which is averaged out in the structure that is given."]}, "run_times": {"this_property": ["Our DFT code, r²SCAN+rVV10 single point with density of states (12 atoms, 72 k-points, 624-point k-mesh for the density of states, spin-polarised): 50 s on 16 vCPUs (AMD EPYC)."]}}